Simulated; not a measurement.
{"formula": "Ca2Pd2In", "space_group": "C2/c", "property": "electric field gradients and quadrupole couplings", "method": {"name": "r²SCAN", "program": "dft", "known_error": "In our tests on 74 crystals, 83 quadrupole couplings of various elements lay typically 10% from the measured ones, and within 25% four times in five, though small ones can be far off."}, "notes": ["The gradients are for atoms at rest. Vzz is the tensor's principal value of largest size. A coupling is the size of eQVzz/h, for the isotope's tabulated quadrupole moment Q (Stone, IAEA, INDC(NDS)-0833, 2021).", "Spin–orbit coupling is left out, which can move the gradients at and beside In. In our tests it moved some heavy elements' by next to nothing, and Bi's in Bi₂Se₃ by over half."], "caution": "Some of these results are doubtful; see the notes after them.", "values": {"sites": {"Ca": {"Vzz_1e21_V_per_m2": 1.94, "asymmetry": 0.91, "isotope": "43Ca", "quadrupole_coupling_size_MHz": 1.91, "highest_NQR_line_MHz": 0.373}, "Pd": {"Vzz_1e21_V_per_m2": null}, "In": {"Vzz_1e21_V_per_m2": -6.91, "asymmetry": 0.14, "Vzz_axis": "towards a neighbouring Pd", "isotope": "115In", "quadrupole_coupling_size_MHz": 129, "highest_NQR_line_MHz": 21.5}}}, "structure": {"cell": {"a": 10.148, "b": 5.73, "c": 8.157, "beta": 104.75}, "sites": [["Ca", "8f", 0.1489, 0.1472, 0.1494], ["Pd", "8f", 0.1338, 0.362, 0.5028], ["In", "4e", 0, 0.6519, 0.25]], "relaxed_in": "r²SCAN", "starting_structure": "a calculated one from the Materials Project"}, "ground_state": {"method": "r²SCAN", "program": "dft", "energy_above_hull_meV_per_atom": 0, "magnetic_order": "none"}, "notes_on_the_results": {"notes": ["In 10²¹ V/m², Vzz comes out as +10.2 (asymmetry 0.78) at Pd. That isn't given as a value, since it's what is left of large parts that cancel, on which our codes have disagreed.", "By Löwdin's projections, In's p orbital along the axis of Vzz holds 0.84 electrons, and the two across it 0.85 each on average. These counts move charge from anions to cations, so they compare only between sites with like neighbours, and to about 0.03 electron. So small an imbalance says little about the gradient.", "At Ca, a coarser mesh of k-points may change the gradient by up to a quarter, or by 0.04 × 10²¹ V/m² where it is small.", "Where the asymmetry is near 1, Vzz's sign and axis say little."]}, "run_times": {"this_property": ["r²SCAN single point with electric field gradients, 2 runs (10 atoms): 9 s (810 k-points) and 26 s (1,764 k-points) on 16 vCPUs (AMD EPYC).", "r²SCAN single point (10 atoms, 405 k-points): 22 s on 16 vCPUs (Intel Xeon).", "Together these used 15 vCPU-minutes."]}}